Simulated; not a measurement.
{"formula": "Ba2SeO5", "space_group": "I4mm", "property": "dielectric response", "method": {"name": "r²SCAN perturbation theory, at 0 K", "program": "dft", "known_error": "In our tests against measurements, in r²SCAN, electronic permittivities of main-group and closed-shell compounds were typically 4% too high (65 crystals), and static ones under 20 were 4% off (85, mostly measured at room temperature)."}, "notes": ["The indices and the reflectance, at normal incidence, hold well below the gap and above the vibrations, and the polarisability is by Clausius and Mossotti's relation. A single permittivity is a mean over directions, and the single index and the reflectance follow from the mean electronic permittivity. The principal indices are listed lowest first, and the birefringence is their spread.", "Tensors have x along a and y in the plane of a and b, and a Born tensor is that of the atom at its site's listed position, with a row for each direction of the field. An element's sites are numbered in the structure's order.", "The listed frequencies are harmonic, at Γ and transverse, with each degenerate set given once. Stability away from Γ wasn't calculated.", "The remaining notes are on the crystal's structure and ground state.", "The gap in r²SCAN is typically 20 to 30% too narrow, by our tests."], "caution": "Some of these results are doubtful; see the notes after them.", "structure": {"cell": {"a": 5.99, "c": 7.648}, "sites": [["Ba", "4b", 0, 0.5, 0], ["Se", "2a", 0, 0, 0.2294], ["O", "2a", 0, 0, 0.0107], ["O", "8c", 0.2044, 0.2044, 0.2781]], "relaxed_in": "r²SCAN", "starting_structure": "a calculated one from the Alexandria database"}, "values": {"static_permittivity": 10.4, "electronic_permittivity": 3.18, "ionic_permittivity": 7.23, "refractive_index": 1.78, "principal_refractive_indices": [1.746, 1.802, 1.802], "birefringence": 0.056, "reflectance_below_the_gap": 0.079, "electronic_polarisability_Å3_per_formula_unit": 13.8, "static_permittivity_tensor": [[10.6, 0, 0], [0, 10.6, 0], [0, 0, 9.94]], "electronic_permittivity_tensor": [[3.25, 0, 0], [0, 3.25, 0], [0, 0, 3.05]], "born_charges_e": [{"site": "Ba", "mean": 2.65, "tensor": [[2.47, 0, 0], [0, 2.71, 0], [0, 0, 2.77]]}, {"site": "Se", "mean": 3.39, "tensor": [[3.86, 0, 0], [0, 3.86, 0], [0, 0, 2.45]]}, {"site": "O1", "mean": -1.64, "tensor": [[-1.53, 0, 0], [0, -1.53, 0], [0, 0, -1.85]]}, {"site": "O2", "mean": -1.76, "tensor": [[-1.88, -0.07, -0.23], [-0.07, -1.88, -0.23], [-0.2, -0.2, -1.53]]}], "infrared_active_frequencies_cm-1": [91, 116, 132, 143, 379, 414, 483, 640, 675, 809], "permittivity_that_each_adds": [1.12, 0.43, 1.99, 2.45, 0.0, 0.22, 0.72, 0.21, 0.04, 0.04], "other_optical_frequencies_cm-1": [87, 123, 173, 549, 553], "highest_polar_longitudinal_frequency_cm-1": 830}, "ground_state": {"method": "r²SCAN", "program": "dft", "energy_above_hull_meV_per_atom": 28, "magnetic_order": "none"}, "notes_on_the_results": {"notes": ["Of the 7.23 that the ions add to the mean permittivity, 2.45 comes from the vibration at 143 cm⁻¹ (kinetic energy 36% O, 34% Ba and 30% Se), 1.99 from that at 132 cm⁻¹ (37% Ba, 33% Se and 31% O) and 1.12 from that at 91 cm⁻¹ (59% Ba and 40% O). The polar vibrations' mean frequency, weighted by what each adds and taken over inverse squares, is 133 cm⁻¹.", "The lowest optical vibration's kinetic energy is 100% O, and the highest one's 85% O and 15% Se.", "In this method a strain lowers the structure's energy, so it is mechanically unstable, and these values are for it undistorted."]}, "run_times": {"this_property": ["r²SCAN DFPT Γ-point phonons, permittivity and Born charges with their ground state (8 atoms, 5×5×5 k-mesh, further k-points of its own for the field's response): 19 s on 16 vCPUs (AMD EPYC)."]}}